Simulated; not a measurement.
{"formula": "HgMn2SnCl8", "space_group": "P2/m", "property": "Mössbauer parameters", "of": {"nucleus": "119Sn"}, "method": {"name": "r²SCAN+rVV10", "program": "dft", "known_error": "In our tests its isomer shifts missed 27 measured ones by 0.12 mm/s on average, and its splittings were typically a quarter off, and too large for tin(II)."}, "notes": ["The parameters are for atoms at rest. Velocities are for the γ ray of 23.87 keV. They are calculated without the U, on the structure and in the magnetic order that r²SCAN+U+rVV10 gave. The splitting has the sign of eQVzz, for the excited level's tabulated quadrupole moment Q of −132 mb (Stone, IAEA, INDC(NDS)-0833, 2021).", "The hyperfine field rests on the calculated magnetic order, leaves out its orbital and dipolar parts, and isn't given as a value. At Sb in Pd₂MnSb it was 15% too large (Phys. Rev. C 13, OSTI 7362589).", "The isomer shift is against CaSnO₃ or SnO₂, from the density at the nucleus by a straight line that is fitted to the measured shifts of 27 sites. How well it ranks similar crystals hasn't been tested.", "Spin–orbit coupling is left out, which can move the gradients at and beside Hg and Sn. In our tests it moved some heavy elements' by next to nothing, and Bi's in Bi₂Se₃ by over half.", "The gradients are those of the magnetic state, whose order, uneven filling of the orbitals or slight distortion can give a site a gradient or an asymmetry that the structure's symmetry forbids.", "The remaining notes are on the crystal's structure and ground state.", "In our tests on five chlorides and bromides, the gap in r²SCAN with a U was up to 1.5 eV too narrow.", "r²SCAN+U+rVV10 can choose the wrong magnetic order, or give one to a crystal that really has none."], "values": {"sites": {"Sn": {"isomer_shift_mm_per_s": 4.39, "quadrupole_splitting_mm_per_s": -0.19, "Vzz_1e21_V_per_m2": 2.05, "asymmetry": 0.8, "Vzz_axis": "towards a neighbouring Cl", "contact_hyperfine_field_T": null}}}, "structure": {"cell": {"a": 6.023, "b": 7.757, "c": 6.373, "beta": 90.37}, "sites": [["Hg", "1a", 0, 0, 0], ["Mn", "2l", 0.5, 0.2439, 0.5], ["Sn", "1b", 0, 0.5, 0], ["Cl", "2m", 0.2653, 0, 0.6481], ["Cl", "2n", 0.2752, 0.5, 0.6404], ["Cl", "4o", 0.2615, 0.2372, 0.1694]], "relaxed_in": "r²SCAN+U+rVV10 (U = 1.7 eV on Mn)", "starting_structure": "a calculated one from the Alexandria database"}, "ground_state": {"method": "r²SCAN+U+rVV10", "program": "dft", "energy_above_hull_meV_per_atom": 71, "magnetic_order": "antiferromagnetic"}, "notes_on_the_results": {"notes": ["At Sn the calculation gives a contact hyperfine field of size 3.4 T.", "By Löwdin's projections, Sn's valence shell holds 1.96 s and 1.32 p electrons, of which the p orbital along the axis of Vzz holds 0.43 electrons, and the two across it 0.45 each on average. These counts move charge from anions to cations, so they compare only between sites with like neighbours, and to about 0.03 electron. In our tests an imbalance of under 0.2 electron followed the gradient poorly. In a few test crystals an s electron was worth about +3.6 mm/s of shift, and a p electron −0.4."]}, "run_times": {"this_property": ["r²SCAN+rVV10 single point, 2 runs (24 atoms, spin-polarised): 13 s (3×3×3 k-mesh) and 15 s (75 k-points) on 16 vCPUs (Intel Xeon).", "r²SCAN+rVV10 single point with electric field gradients (24 atoms, 75 k-points, spin-polarised): 38 s on 16 vCPUs (Intel Xeon).", "r²SCAN+rVV10 single point (24 atoms, 75 k-points, spin-polarised): 50 s on 16 vCPUs (Intel Xeon).", "Together these used 31 vCPU-minutes."]}}